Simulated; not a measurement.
{"formula": "Ba4SrAu2O8", "space_group": "I4/mmm", "property": "band gap under pressure", "method": {"name": "r²SCAN, from cells of slightly less and more volume with the shape and atoms relaxed, at 0 K", "program": "dft", "known_error": "In our tests of r²SCAN on nine mostly stiff crystals without moments, the gap's dE/d ln V was on average 1.0 eV from the measured one and its dE/dP 7 meV per GPa, though a soft crystal's error per GPa can be many times that."}, "notes": ["The slopes leave out spin–orbit coupling, which can change them.", "The remaining notes are on the crystal's structure and ground state.", "In our tests on compounds of Rh, Ir, Pd, Pt or Au with oxygen or a halogen, the gap in r²SCAN was typically 30 to 50% narrower than HSE06's, which may itself be too wide."], "caution": "Some of these results are doubtful; see the notes after them.", "values": {"gap_slope_with_pressure_meV_per_GPa": -4.0, "gap_slope_with_log_volume_eV": 0.36, "least_direct_gap_slope_with_log_volume_eV": 0.36, "hydrostatic_bulk_modulus_GPa": 88.9}, "structure": {"cell": {"a": 8.555, "c": 6.987}, "sites": [["Ba", "8h", 0.2773, 0.2773, 0], ["Sr", "2a", 0, 0, 0], ["Au", "4d", 0, 0.5, 0.25], ["O", "16n", 0, 0.2614, 0.231]], "relaxed_in": "r²SCAN", "starting_structure": "a calculated one, made by putting other elements into a structure from the Materials Project or the Crystallography Open Database and relaxing it with the learned potential PET-OMat"}, "ground_state": {"method": "r²SCAN", "program": "dft", "energy_above_hull_meV_per_atom": 37, "band_gap_eV": 1.59, "band_gap_with_spin_orbit_eV": 1.62, "magnetic_order": "none"}, "notes_on_the_results": {"notes": ["With 2% less and more volume (steps of 0.02 in ln V), and the shape and atoms relaxed, the pressure changes by +1.86 and −1.70 GPa, which is a bulk modulus of 88.9 GPa. Each 1% of volume changes a by 0.32% and c by 0.35%.", "The r²SCAN gap changes by −8 meV when squeezed and by +6 meV when stretched, so dE/d ln V is 0.36 eV and dE/dP is −4.0 meV per GPa.", "The gap stays direct, so the least direct gap has nearly the same slope.", "A slope of under 1 eV in the volume is within the method's error, so even its sign is unsure."]}, "run_times": {"this_property": ["r²SCAN relaxation in a fixed cell, 5 runs (15 atoms, 144 k-points): from 6 s to 43 s (both of those: 1 step) on 16 vCPUs, summing to 94 s.", "r²SCAN single point with band energies, 3 runs (15 atoms): from 8 s (32 k-points, bands at 13 k-points) to 12 s (32 k-points, bands at 38 k-points) on 4 vCPUs (AMD EPYC), summing to 30 s.", "Together these used 27 vCPU-minutes."]}}